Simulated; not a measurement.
{"formula": "Ac4ThP5", "space_group": "I4/m", "property": "electric field gradients and quadrupole couplings", "method": {"name": "r²SCAN+rVV10", "program": "dft", "known_error": "In our tests on 74 crystals, 83 quadrupole couplings of various elements lay typically 10% from the measured ones, and within 25% four times in five, though small ones can be far off."}, "notes": ["The gradients are for atoms at rest. Vzz is the tensor's principal value of largest size. A coupling is the size of eQVzz/h, for the isotope's tabulated quadrupole moment Q (Stone, IAEA, INDC(NDS)-0833, 2021). A site's number counts its element's sites in the structure's order.", "Spin–orbit coupling is left out, which can move the gradients at and beside Th. In our tests it moved some heavy elements' by next to nothing, and Bi's in Bi₂Se₃ by over half.", "We haven't compared a gradient at Ac and Th with measurement, so the known error doesn't cover it."], "caution": "Some of these results are doubtful; see the notes after them.", "values": {"sites": {"Ac": {"Vzz_1e21_V_per_m2": 7.45, "asymmetry": 0.09}, "Th": {"Vzz_1e21_V_per_m2": 17.2, "asymmetry": 0.0, "Vzz_axis": "along c (towards a neighbouring P)", "isotope": "229Th", "quadrupole_coupling_size_MHz": 1292, "highest_NQR_line_MHz": 388}, "P1": {"Vzz_1e21_V_per_m2": 1.35, "asymmetry": 0.0}, "P2": {"Vzz_1e21_V_per_m2": 0.24, "asymmetry": 0.55}}}, "structure": {"cell": {"a": 9.781, "c": 6.188}, "sites": [["Ac", "8h", 0.1998, 0.402, 0], ["Th", "2a", 0, 0, 0], ["P", "2b", 0, 0, 0.5], ["P", "8h", 0.0954, 0.7136, 0]], "relaxed_in": "r²SCAN+rVV10", "starting_structure": "a calculated one from the Alexandria database"}, "ground_state": {"method": "r²SCAN+rVV10", "program": "dft", "energy_above_hull_meV_per_atom": 9, "magnetic_order": "none"}, "notes_on_the_results": {"notes": ["At Ac, P1 and P2, a coarser mesh of k-points may change the gradient by up to a quarter, or by 0.04 × 10²¹ V/m² where it is small."]}, "run_times": {"this_property": ["r²SCAN+rVV10 single point with electric field gradients, 2 runs (10 atoms): 23 s (768 k-points) and 35 s (1,296 k-points) on 16 vCPUs (Intel Xeon)."]}}